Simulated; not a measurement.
{"formula": "FeTe2", "space_group": "Pa-3", "property": "Bader charges", "method": {"name": "r²SCAN, with Bader's analysis of the density", "program": "our DFT code", "known_error": "In our tests on over 100 crystals, our DFT code's and VASP's mean charges of an element differed by 0.01 e in the median, and by about 0.3 e at most, in perchlorates, where our DFT code's match a calculation with all the electrons."}, "notes": ["A Bader charge is not an oxidation state: in a salt it's usually smaller, and in an alloy it also counts how the atoms share the space.", "Our own script averages the atoms' charges, and gives any maximum of the density on a bond between two like atoms of a non-metal or metalloid to those atoms.", "Electrons between the atoms, as in an electride, count as an atom's unless the density has a maximum there.", "The values leave out spin–orbit coupling.", "The remaining notes are on the crystal's structure and ground state.", "r²SCAN can give a metal moments that are too large, or that the real one lacks, and can choose the wrong order."], "caution": "The crystal's structure or ground state is in some doubt; see the notes after the results.", "values": {"mean_charges_e": {"Fe": 0.69, "Te": -0.35}, "mean_basin_volumes_Å3": {"Fe": 13.5, "Te": 30.3}}, "structure": {"cell": {"a": 6.667}, "sites": [["Fe", "4a", 0, 0, 0], ["Te", "8c", 0.3775, 0.3775, 0.3775]], "relaxed_in": "r²SCAN", "starting_structure": "a calculated one from the Materials Project"}, "ground_state": {"method": "r²SCAN", "program": "our DFT code", "energy_above_hull_meV_per_atom": 47, "magnetic_order": "antiferromagnetic"}, "notes_on_the_results": {"notes": ["The remaining notes are on the crystal's structure and ground state.", "Another structure of this formula, one from the Materials Project in space group Pnnm, lies 23 meV per atom below the crystal.", "In its magnetic order, a distortion strains the crystal by up to 0.4% and shifts atoms by up to 0.03 Å, which is averaged out in the structure that is given."]}, "run_times": {"this_property": ["Our DFT code, r²SCAN single point with Bader charges (12 atoms, 288 k-points, spin-polarised): 89 s on 16 vCPUs (AMD EPYC)."]}}